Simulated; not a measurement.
{"material": "A monolayer of PbS, of SnS's type", "series": ["A monolayer of PbS: the biaxial strain changes", "A monolayer of PbS: the strain along x (with y held) changes", "A monolayer of PbS: the strain along y (with x held) changes", "Monolayers of SnS's type, with X and S: the element X changes", "Monolayers of SnS's type, with Pb and X: the element X changes", "Monolayers of SnS's type, with X and S above, Pb and S below: the element X changes", "Monolayers of SnS's type, with Pb and S above, Pb and X below: the element X changes"], "method": "Plane-wave PAW DFT in VASP, with static nuclei and a dipole correction, for a free-standing layer. It's relaxed in r²SCAN+rVV10 at 500 eV and 10×10 k-points, and everything is relaxed again in each of r²SCAN, PBEsol and LDA. The polar form's lattice is relaxed. HSE06 gives single points on the r²SCAN+rVV10 structures, at 350 eV and 8×8 k-points. Levels are generalised Kohn–Sham ones, on the mesh and the lines of symmetry, or for HSE06 on its mesh and at the main method's edges and valleys. Spin–orbit coupling is left out unless it's named, and starts with spin were tried in r²SCAN+rVV10. The layer's type of structure is assumed, and it may never have been made in that form. The polar form is tested by shaking it and relaxing it again without symmetry, in one cell. A reversal is the same in every cell, on the polar form's lattice. Its path is a climbing-image elastic band without symmetry, by way of the lowest of several forms that lie midway between the polarities. Any other of those that lies under that band's top gets a band too, and the lowest top, to within 1%, is the barrier. It's tested for a lower way beside it, by its curvatures or, if it's a midway form, by a shake. HSE06's barrier is only the highest of its energies at the summits and wells of r²SCAN+rVV10's path, and not its own saddle's. Real layers switch by nuclei and moving walls, so the barrier gives no coercive field or Curie temperature. The FFT grids are set by hand, so that compared runs share them, and VASP warns wherever one is under its accurate size.", "definitions": "The layer has two puckered planes, in a rectangular cell of 4 atoms. Its polar shift is the metals' along x (armchair), against the chalcogens that they face across the layer. The polarisation is the dipole per area, from Berry phases on the straight way from no shift, and the effective charge is a metal's share of that dipole over the shift.", "known_errors": ["Against measurements, r²SCAN+rVV10's mean absolute error, as a share of their mean, is 0.4% for lattice constants (16 values; 8% in changes between like cases, with 15 of 16 the right way; mark met); 21% for polar displacements in the types of NbOI₂ and CuInP₂S₆ (8 values, mostly too low; 33% in changes between like cases, with 5 of 5 the right way; mark missed); 5% for the metals' pairing in NbOI₂'s type (3 values, mostly too high; 16% in changes between like cases, with 3 of 3 the right way; mark met); and it's right on whether one cell is polar, antipolar or centred for 17 of 17 compounds (mark met). The marks are our own, and were set beforehand. Nearly all those measurements are of bulk crystals, and some at room temperature. They don't include the lattices of SnS, SnSe, GeS or GeSe, on which the methods differ far more.", "Polarisations and barriers weren't checked against measurements. In an early sample of these monolayers, r²SCAN+rVV10's barriers differ from the RPA's by 4.6% (4 cases, mostly above, and 8% at worst). A barrier depends steeply on the lattice. Repeats with other shakes and four times the search found no lower form, and moved the relaxed barriers by up to 0.2 meV a cell in SnS, GeSe and In₂Se₃, and 2.5 meV (0.9%) in CuInP₂S₆.", "In an early sample, Quantum ESPRESSO differs from VASP by 0.1% (2 cases, mostly below, and 0.8% at worst) in the polarisation, and 3.0% (2 cases, and 47% at worst) in the barrier. Each such percentage is the sum of the differences' sizes over the sum of the values'. A later case can differ by more than the sample's worst.", "Band edges and gaps weren't checked against measurements. These methods' gaps, HSE06's included, are usually under a free layer's quasiparticle gap.", "That coupling would move an edge on those atoms by tenths of an eV, and usually narrow the gap."], "verdict": {"r²SCAN+rVV10": "It has no polar well of 0.1 meV a cell or more.", "r²SCAN": "It has no polar well of 0.1 meV a cell or more.", "PBEsol": "It has no polar well of 0.1 meV a cell or more.", "LDA": "It has no polar well of 0.1 meV a cell or more.", "methods_agree_on_whether_it_has_a_stable_polar_form": "yes"}, "form_relaxed_from_a_polar_start": {"r²SCAN+rVV10": {"lattice_A": [4.196, 4.196], "thickness_A": 2.88, "polar_shift_A": -0.001}, "r²SCAN": {"lattice_A": [4.216, 4.217], "thickness_A": 2.87, "polar_shift_A": 0.004}, "PBEsol": {"lattice_A": [4.167, 4.167], "thickness_A": 2.81, "polar_shift_A": -0.001}, "LDA": {"lattice_A": [4.125, 4.124], "thickness_A": 2.82, "polar_shift_A": 0.0}, "r²SCAN+rVV10_bonds_A": ["Pb: 1 S at 2.66, 2 S at 2.97, 2 S at 2.98"], "gap_eV": {"r²SCAN+rVV10": 2.092, "r²SCAN": 2.115, "PBEsol": 1.535, "LDA": 1.473, "HSE06": 2.369}, "valence_and_conduction_edges_against_the_vacuum_above_eV": {"r²SCAN+rVV10": [-4.608, -2.516], "r²SCAN": [-4.633, -2.518], "PBEsol": [-4.412, -2.877], "LDA": [-4.541, -3.068], "HSE06": [-4.773, -2.405]}, "their_places": {"r²SCAN+rVV10": ["0.80 of the way from Γ to Y", "0.84 of the way from Γ to X"], "HSE06": ["0.80 of the way from Γ to Y", "0.84 of the way from Γ to X"]}}, "other_forms'_energies_on_that_lattice_meV_per_cell": {"with no polar shift": {"r²SCAN+rVV10": 0.0, "r²SCAN": 0.0, "PBEsol": 0.0, "LDA": 0.0}, "with the cell's two metals shifted opposite ways": {"r²SCAN+rVV10": "relaxes to no shift", "r²SCAN": "relaxes to no shift", "PBEsol": "relaxes to no shift", "LDA": "relaxes to no shift"}, "relaxed from a start with the two planes slid opposite ways, and the metals close together between the chalcogens": {"r²SCAN+rVV10": "relaxes to no shift", "r²SCAN": "relaxes to no shift", "PBEsol": "relaxes to no shift", "LDA": "relaxes to no shift"}}, "other_forms'_energies_on_their_own_lattices_meV_per_cell": {"with no polar shift": {"r²SCAN+rVV10": 0.0, "r²SCAN": 0.0, "PBEsol": 0.0, "LDA": -0.01}, "with the shift along the diagonal": {"r²SCAN+rVV10": "relaxes to no shift", "r²SCAN": "relaxes to no shift", "PBEsol": "relaxes to no shift", "LDA": "relaxes to no shift"}}, "other_forms_in_larger_cells": {"search": "The learned potential PET-MAD relaxed 96 shaken starts in cells of 1×1, 2×1, 1×2, 3×1 and 2×2, on the polar form's lattice. It found no other form lower than 10 meV an atom above the polar one."}, "r²SCAN+rVV10_structure_relaxed_from_a_polar_start": {"cell_A": [[4.1958, 0.0, 0.0], [0.0, 4.196, 0.0], [0.0, 0.0, 17.0]], "fractional_positions": {"Pb": "0.0453 0.0000 0.5847; 0.5453 0.5000 0.4153", "S": "0.5456 0.5000 0.5718; 0.0456 0.0000 0.4282"}}, "run_times": ["r²SCAN+rVV10 relaxation in VASP, 7 runs (4 atoms): 106 to 1,269 s each on 8 vCPUs (AMD EPYC, Intel Xeon).", "r²SCAN+rVV10 single point and bands in VASP (4 atoms): 170 s on 16 vCPUs (AMD EPYC).", "r²SCAN+rVV10 relaxation in VASP (4 atoms): 503 s on 16 vCPUs (AMD EPYC).", "r²SCAN relaxation in VASP, 6 runs (4 atoms): 87 to 1,073 s each on 8 vCPUs (AMD EPYC, Intel Xeon).", "r²SCAN single point and bands in VASP (4 atoms): 150 s on 16 vCPUs (AMD EPYC).", "r²SCAN relaxation in VASP (4 atoms): 490 s on 16 vCPUs (AMD EPYC).", "PBEsol relaxation in VASP, 7 runs (4 atoms): 34 to 414 s each on 8 vCPUs (AMD EPYC, Intel Xeon).", "PBEsol single point and bands in VASP (4 atoms): 60 s on 16 vCPUs (Intel Xeon).", "PBEsol single point and bands with spin–orbit coupling in VASP (4 atoms): 189 s on 32 vCPUs (AMD EPYC).", "LDA relaxation in VASP, 7 runs (4 atoms): 26 to 361 s each on 8 vCPUs (AMD EPYC, Intel Xeon).", "LDA single point and bands in VASP (4 atoms): 90 s on 16 vCPUs (AMD EPYC).", "HSE06 single point in VASP (4 atoms): 730 s on 32 vCPUs (AMD EPYC).", "r²SCAN+rVV10 single points with spin in VASP (4 atoms): 390 s on 8 vCPUs (AMD EPYC).", "a search for other forms with the learned potential PET-MAD (16 atoms): 55 s on 16 vCPUs (AMD EPYC)."]}